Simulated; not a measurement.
{"pair": "Cl–Ca", "atomic_numbers": [17, 20], "series": ["Short-range repulsion between Cl and another atom", "Short-range repulsion between Ca and another atom"], "about": "The energy of two neutral atoms as they're pushed together, over that of the separate atoms in the same method. It sets how an ion scatters and slows in plasma etching, sputtering and implantation. Each value is that of the lowest electronic state found with the nuclei at rest. A real collision can be too fast to stay in that state, and can eject electrons, and in a solid the neighbours change the last few eV.", "method": "All-electron calculations in PySCF, spin-unrestricted, with scalar relativity (spin-free X2C), Gaussian nuclei, density fitting and no spin–orbit coupling. The basis is Dyall's uncontracted all-electron triple-zeta one, to which we added even-tempered diffuse functions, and d and f functions in its gaps. It has no counterpoise correction. Of the functionals, r²SCAN is the main one, and only ωB97M-V has a term for dispersion.", "search": "At each distance r²SCAN searched the spins and the numbers of filled σ, π, δ and φ orbitals, in the like double-zeta basis, with real orbitals and the symmetry C2v. It moved one electron at a time, tried the neighbouring distances' configurations and orbitals, and tried opposite spins on the two atoms. The other methods ranked up to twelve of its configurations within 2 eV of its lowest, in that basis. Its own lowest few and each of theirs were then run in the triple-zeta basis, where each method gives its lowest. They all start from r²SCAN's orbitals, so they can miss a state that it puts higher or lacks, as where Hartree–Fock would part the two spins further, or slide into another of the same symmetry. No solution's stability was tested, so one may be a saddle point, and too high. For each free atom, up to eight within 2 eV were run in every method. A d-block atom was also run from every high-spin filling of its s and d orbitals, and of their hybrids. Under about 100 eV, Hartree–Fock then made a like search of its own for the pair, and gives the lower of its two results. MP2 and CCSD(T) weren't run on that search's states.", "correlated_methods": "CCSD(T) is unrestricted MP2 in the triple-zeta basis, plus the difference between CCSD(T) and MP2 in the double-zeta one, without its highest empty orbitals. For the pair it's the lowest over the configurations that are lowest in r²SCAN, ωB97M-V or MP2. A run with an amplitude over 0.6 has broken down, and isn't counted, for the pair or for an atom. CCSD(T) also needs the same Hartree–Fock determinant in both bases. So under 100 eV it isn't given where a jump in the difference between their MP2 correlation energies suggests otherwise, as at about 0.2% of points. MP2 and CCSD(T) correlate the outer 33 of the 37 electrons, and are given only at distances where a gap still lies between those and the rest. In MP2 tests of four heavy pairs that freeze shallow shells, that raised the repulsion by up to 4% at 20 to 110 eV, and by up to 16% at a few eV.", "formulas": "ZBL, Kr–C and Molière aren't calculations of this pair. They're the general screened Coulomb formulas that simulators of sputtering and implantation use, with the last two on Firsov's screening length, as in SDTrimSP's manual (Mutzke et al., report IPP 2019-02).", "numerical_checks": "A sample of 89 pairs was searched again, about twice as widely. Atoms with open d shells are the hardest to search, and there is one such atom in 39 of those pairs, and two in 14. Of the sample's 1845 distances, the second search was over 0.05 eV lower at 5 (at worst by 0.08 eV, for Mg–La at 2.2 Å, or 4% of its energy of 2.11 eV), and the first at 4 (at worst by 0.12 eV, for Br–Zr at 2 Å, or 7.1% of its energy of -1.67 eV). At 24 test geometries of 12 pairs, a much finer grid, exact integrals on the same density, and dropping fewer nearly dependent functions each moved r²SCAN's repulsion by at most 0.004 eV, and at most 0.7%.", "lab_check": "This sort of pair hasn't been checked against measurements, which we have only for pairs of noble gases. Pairs of noble gases missed our check against 26 curves of 14 pairs, which were fitted to the scattering of fast beams between 1954 and 1974, and mostly come from one review (Leonas, Sov. Phys. Usp. 15, 266 (1973)). At the middles of those curves, from 0.4 to 78 eV, r²SCAN's closest approach is off by a mean 5.4% (the mark was 5%, the signed mean is +3.7% and the worst 13%), CCSD(T)'s by 5.4% and the ZBL formula's by 9.7%. In its changes between pairs, of a mean 0.61 Å, r²SCAN is off by 21% (the mark was a third), with the right sign in 219 of the 222 over 0.1 Å.", "doubts": ["Some of these results are doubtful; see the notes after them."], "free_atoms_in_r²SCAN": {"Cl": {"spin": 1, "highest_filled_level_eV": -8.44}, "Ca": {"spin": 0, "highest_filled_level_eV": -3.83}}, "energies_eV": [{"distance_Å": 0.15, "r²SCAN": 11743.2, "LDA": 11725.7, "PBE0": 11741.2, "ωB97M-V": 11746.6, "Hartree–Fock": 11754.2, "MP2": 11746.0, "CCSD(T)": 11746.8, "ZBL": 11460.0, "Kr–C": 11695.8, "Molière": 11216.1}, {"distance_Å": 0.2, "r²SCAN": 6744.0, "LDA": 6729.1, "PBE0": 6742.3, "ωB97M-V": 6747.3, "Hartree–Fock": 6752.2, "MP2": 6745.5, "CCSD(T)": 6746.9, "ZBL": 6603.8, "Kr–C": 6812.4, "Molière": 6575.1}, {"distance_Å": 0.25, "r²SCAN": 4315.0, "LDA": 4300.1, "PBE0": 4313.0, "ωB97M-V": 4317.3, "Hartree–Fock": 4324.4, "MP2": 4316.4, "CCSD(T)": 4317.8, "ZBL": 4131.8, "Kr–C": 4326.2, "Molière": 4234.8}, {"distance_Å": 0.3, "r²SCAN": 2938.2, "LDA": 2925.8, "PBE0": 2937.4, "ωB97M-V": 2940.8, "Hartree–Fock": 2949.6, "MP2": 2941.4, "CCSD(T)": 2942.9, "ZBL": 2732.0, "Kr–C": 2905.3, "Molière": 2908.1}, {"distance_Å": 0.35, "r²SCAN": 2017.3, "LDA": 2007.4, "PBE0": 2016.6, "ωB97M-V": 2019.5, "Hartree–Fock": 2025.4, "MP2": 2018.9, "CCSD(T)": 2020.1, "ZBL": 1881.6, "Kr–C": 2029.4, "Molière": 2090.5}, {"distance_Å": 0.4, "r²SCAN": 1430.3, "LDA": 1422.1, "PBE0": 1430.1, "ωB97M-V": 1432.3, "Hartree–Fock": 1437.0, "MP2": 1431.4, "CCSD(T)": 1432.5, "ZBL": 1337.9, "Kr–C": 1460.0, "Molière": 1553.9}, {"distance_Å": 0.45, "r²SCAN": 1048.7, "LDA": 1041.8, "PBE0": 1048.7, "ωB97M-V": 1050.6, "Hartree–Fock": 1055.2, "MP2": 1049.6, "CCSD(T)": 1050.6, "ZBL": 976.1, "Kr–C": 1075.1, "Molière": 1184.0}, {"distance_Å": 0.5, "r²SCAN": 792.0, "LDA": 786.0, "PBE0": 792.2, "ωB97M-V": 793.9, "Hartree–Fock": 798.7, "MP2": 793.2, "CCSD(T)": 793.9, "ZBL": 727.4, "Kr–C": 806.9, "Molière": 919.3}, {"distance_Å": 0.6, "r²SCAN": 483.5, "LDA": 478.3, "PBE0": 483.7, "ωB97M-V": 485.4, "Hartree–Fock": 490.2, "MP2": 485.1, "CCSD(T)": 485.7, "ZBL": 424.9, "Kr–C": 476.1, "Molière": 576.8}, {"distance_Å": 0.7, "r²SCAN": 316.0, "LDA": 312.0, "PBE0": 316.4, "ωB97M-V": 318.0, "Hartree–Fock": 321.6, "MP2": 317.0, "CCSD(T)": 318.2, "ZBL": 261.3, "Kr–C": 294.9, "Molière": 375.3}, {"distance_Å": 0.8, "r²SCAN": 205.1, "LDA": 201.5, "PBE0": 205.4, "ωB97M-V": 206.7, "Hartree–Fock": 212.1, "MP2": 206.1, "CCSD(T)": 207.1, "ZBL": 167.0, "Kr–C": 189.7, "Molière": 250.2}, {"distance_Å": 0.9, "r²SCAN": 130.3, "LDA": 127.1, "PBE0": 130.8, "ωB97M-V": 132.1, "Hartree–Fock": 136.5, "MP2": 131.4, "CCSD(T)": 132.5, "ZBL": 109.9, "Kr–C": 125.7, "Molière": 169.8}, {"distance_Å": 1.0, "r²SCAN": 83.78, "LDA": 80.93, "PBE0": 84.33, "ωB97M-V": 85.18, "Hartree–Fock": 89.6, "MP2": 84.95, "CCSD(T)": 85.87, "ZBL": 74.11, "Kr–C": 85.27, "Molière": 116.7}, {"distance_Å": 1.1, "r²SCAN": 55.72, "LDA": 53.16, "PBE0": 56.16, "ωB97M-V": 56.88, "Hartree–Fock": 61.29, "MP2": 56.96, "CCSD(T)": 57.42, "ZBL": 50.95, "Kr–C": 58.93, "Molière": 81.1}, {"distance_Å": 1.2, "r²SCAN": 38.48, "LDA": 36.16, "PBE0": 38.71, "ωB97M-V": 39.34, "Hartree–Fock": 43.26, "MP2": 39.38, "CCSD(T)": 39.87, "ZBL": 35.63, "Kr–C": 41.33, "Molière": 56.82}, {"distance_Å": 1.3, "r²SCAN": 26.69, "LDA": 24.84, "PBE0": 27.06, "ωB97M-V": 27.86, "Hartree–Fock": 30.83, "MP2": 27.67, "CCSD(T)": 28.11, "ZBL": 25.3, "Kr–C": 29.33, "Molière": 40.09}, {"distance_Å": 1.4, "r²SCAN": 17.43, "LDA": 15.85, "PBE0": 17.78, "ωB97M-V": 18.52, "Hartree–Fock": 21.69, "MP2": 18.53, "CCSD(T)": 19.04, "ZBL": 18.21, "Kr–C": 21.02, "Molière": 28.45}, {"distance_Å": 1.5, "r²SCAN": 10.72, "LDA": 9.385, "PBE0": 11.05, "ωB97M-V": 11.72, "Hartree–Fock": 14.39, "MP2": 11.63, "CCSD(T)": 12.13, "ZBL": 13.27, "Kr–C": 15.18, "Molière": 20.3}, {"distance_Å": 1.6, "r²SCAN": 5.819, "LDA": 4.703, "PBE0": 6.141, "ωB97M-V": 6.724, "Hartree–Fock": 8.923, "MP2": 6.671, "CCSD(T)": 7.116, "ZBL": 9.79, "Kr–C": 11.04, "Molière": 14.55}, {"distance_Å": 1.8, "r²SCAN": -0.264, "LDA": -1.019, "PBE0": 0.052, "ωB97M-V": 0.471, "Hartree–Fock": 1.953, "MP2": 0.443, "CCSD(T)": 0.806, "ZBL": 5.498, "Kr–C": 5.922, "Molière": 7.555}, {"distance_Å": 2.0, "r²SCAN": -3.202, "LDA": -3.693, "PBE0": -2.881, "ωB97M-V": -2.571, "Hartree–Fock": -1.551, "MP2": -2.619, "CCSD(T)": -2.298, "ZBL": 3.205, "Kr–C": 3.228, "Molière": 3.973}], "closest_approach": {"about": "The turning point of a head-on collision with that energy in the centre-of-mass frame, by interpolating each method's energies.", "values": [{"energy_eV": 1, "distance_Å": {"r²SCAN": 1.745, "LDA": 1.711, "PBE0": 1.758, "ωB97M-V": 1.776, "Hartree–Fock": 1.84, "MP2": 1.775, "CCSD(T)": 1.791, "ZBL": 2.475, "Kr–C": 2.397, "Molière": 2.439}, "formulas'_errors_in_%_of_r²SCAN's_distance": {"ZBL": 41.9, "Kr–C": 37.4, "Molière": 39.8}, "of_the_methods_but_Hartree–Fock": {"spread_in_%_of_r²SCAN's_distance": 4.6, "against_ZBL": "all stop the atoms closer together"}}, {"energy_eV": 3, "distance_Å": {"r²SCAN": 1.676, "LDA": 1.646, "PBE0": 1.686, "ωB97M-V": 1.702, "Hartree–Fock": 1.761, "MP2": 1.701, "CCSD(T)": 1.714, "ZBL": 2.025, "Kr–C": 2.024, "Molière": 2.088}, "formulas'_errors_in_%_of_r²SCAN's_distance": {"ZBL": 20.9, "Kr–C": 20.8, "Molière": 24.6}, "of_the_methods_but_Hartree–Fock": {"spread_in_%_of_r²SCAN's_distance": 4.1, "against_ZBL": "all stop the atoms closer together"}}, {"energy_eV": 10, "distance_Å": {"r²SCAN": 1.513, "LDA": 1.489, "PBE0": 1.519, "ωB97M-V": 1.531, "Hartree–Fock": 1.578, "MP2": 1.53, "CCSD(T)": 1.539, "ZBL": 1.593, "Kr–C": 1.631, "Molière": 1.714}, "formulas'_errors_in_%_of_r²SCAN's_distance": {"ZBL": 5.3, "Kr–C": 7.8, "Molière": 13.3}, "of_the_methods_but_Hartree–Fock": {"spread_in_%_of_r²SCAN's_distance": 3.3, "against_ZBL": "all stop the atoms closer together"}}, {"energy_eV": 30, "distance_Å": {"r²SCAN": 1.269, "LDA": 1.251, "PBE0": 1.272, "ωB97M-V": 1.279, "Hartree–Fock": 1.308, "MP2": 1.278, "CCSD(T)": 1.282, "ZBL": 1.25, "Kr–C": 1.293, "Molière": 1.384}, "formulas'_errors_in_%_of_r²SCAN's_distance": {"ZBL": -1.5, "Kr–C": 1.9, "Molière": 9.1}, "of_the_methods_but_Hartree–Fock": {"spread_in_%_of_r²SCAN's_distance": 2.5, "against_ZBL": "all stop the atoms farther apart"}}, {"energy_eV": 100, "distance_Å": {"r²SCAN": 0.959, "LDA": 0.952, "PBE0": 0.96, "ωB97M-V": 0.963, "Hartree–Fock": 0.973, "MP2": 0.962, "CCSD(T)": 0.964, "ZBL": 0.924, "Kr–C": 0.958, "Molière": 1.042}, "formulas'_errors_in_%_of_r²SCAN's_distance": {"ZBL": -3.7, "Kr–C": -0.1, "Molière": 8.7}, "of_the_methods_but_Hartree–Fock": {"spread_in_%_of_r²SCAN's_distance": 1.2, "against_ZBL": "all stop the atoms farther apart"}}, {"energy_eV": 300, "distance_Å": {"r²SCAN": 0.712, "LDA": 0.709, "PBE0": 0.712, "ωB97M-V": 0.714, "Hartree–Fock": 0.717, "MP2": 0.713, "CCSD(T)": 0.714, "ZBL": 0.671, "Kr–C": 0.696, "Molière": 0.755}, "formulas'_errors_in_%_of_r²SCAN's_distance": {"ZBL": -5.8, "Kr–C": -2.2, "Molière": 6.0}, "of_the_methods_but_Hartree–Fock": {"spread_in_%_of_r²SCAN's_distance": 0.7, "against_ZBL": "all stop the atoms farther apart"}}, {"energy_eV": 1000, "distance_Å": {"r²SCAN": 0.4581, "LDA": 0.457, "PBE0": 0.4582, "ωB97M-V": 0.4585, "Hartree–Fock": 0.4593, "MP2": 0.4583, "CCSD(T)": 0.4585, "ZBL": 0.446, "Kr–C": 0.4623, "Molière": 0.483}, "formulas'_errors_in_%_of_r²SCAN's_distance": {"ZBL": -2.6, "Kr–C": 0.9, "Molière": 5.4}, "of_the_methods_but_Hartree–Fock": {"spread_in_%_of_r²SCAN's_distance": 0.3, "against_ZBL": "all stop the atoms farther apart"}}, {"energy_eV": 3000, "distance_Å": {"r²SCAN": 0.2972, "LDA": 0.2967, "PBE0": 0.2972, "ωB97M-V": 0.2974, "Hartree–Fock": 0.2977, "MP2": 0.2974, "CCSD(T)": 0.2974, "ZBL": 0.2882, "Kr–C": 0.2958, "Molière": 0.2956}, "formulas'_errors_in_%_of_r²SCAN's_distance": {"ZBL": -3.0, "Kr–C": -0.5, "Molière": -0.6}, "of_the_methods_but_Hartree–Fock": {"spread_in_%_of_r²SCAN's_distance": 0.3, "against_ZBL": "all stop the atoms farther apart"}}]}, "momentum_transfer_cross_section": {"about": "The classical scattering integral of 1 − cos θ over the impact area, at that energy in the centre-of-mass frame, by our own quadrature. A calculated curve counts only where it's positive, so the pair's attraction is left out. The nuclear stopping is the energy that the moving atom loses to one at rest, integrated over the impact area, and so is that area times half its loss in a head-on collision. It's for the elements' mean masses, and leaves out electronic stopping.", "values": [{"energy_eV": 100, "area_Å²": {"r²SCAN": 3.5, "LDA": 3.43, "PBE0": 3.51, "ωB97M-V": 3.53, "Hartree–Fock": 3.65, "MP2": 3.53, "CCSD(T)": 3.54, "ZBL": 3.25, "Kr–C": 3.5, "Molière": 4.11}, "formulas'_errors_in_%_of_r²SCAN's_area": {"ZBL": -7.1, "Kr–C": 0.2, "Molière": 17.4}, "nuclear_stopping": {"Cl on Ca": {"energy_in_the_laboratory_eV": 188, "eV_Å²": {"r²SCAN": 328.0, "ZBL": 305.0}}, "Ca on Cl": {"energy_in_the_laboratory_eV": 213, "eV_Å²": {"r²SCAN": 371.0, "ZBL": 345.0}}}}, {"energy_eV": 300, "area_Å²": {"r²SCAN": 2.0, "LDA": 1.98, "PBE0": 2.01, "ωB97M-V": 2.01, "Hartree–Fock": 2.04, "MP2": 2.01, "CCSD(T)": 2.02, "ZBL": 1.78, "Kr–C": 1.92, "Molière": 2.28}, "formulas'_errors_in_%_of_r²SCAN's_area": {"ZBL": -11.2, "Kr–C": -4.2, "Molière": 13.6}, "nuclear_stopping": {"Cl on Ca": {"energy_in_the_laboratory_eV": 565, "eV_Å²": {"r²SCAN": 564.0, "ZBL": 501.0}}, "Ca on Cl": {"energy_in_the_laboratory_eV": 639, "eV_Å²": {"r²SCAN": 638.0, "ZBL": 566.0}}}}, {"energy_eV": 1000, "area_Å²": {"r²SCAN": 0.9, "LDA": 0.894, "PBE0": 0.9, "ωB97M-V": 0.902, "Hartree–Fock": 0.907, "MP2": 0.901, "CCSD(T)": 0.902, "ZBL": 0.828, "Kr–C": 0.892, "Molière": 1.01}, "formulas'_errors_in_%_of_r²SCAN's_area": {"ZBL": -8.0, "Kr–C": -0.9, "Molière": 12.6}, "nuclear_stopping": {"Cl on Ca": {"energy_in_the_laboratory_eV": 1885, "eV_Å²": {"r²SCAN": 845.0, "ZBL": 777.0}}, "Ca on Cl": {"energy_in_the_laboratory_eV": 2131, "eV_Å²": {"r²SCAN": 955.0, "ZBL": 879.0}}}}, {"energy_eV": 3000, "area_Å²": {"r²SCAN": 0.391, "LDA": 0.389, "PBE0": 0.391, "ωB97M-V": 0.391, "Hartree–Fock": 0.392, "MP2": 0.391, "CCSD(T)": 0.391, "ZBL": 0.368, "Kr–C": 0.392, "Molière": 0.411}, "formulas'_errors_in_%_of_r²SCAN's_area": {"ZBL": -5.8, "Kr–C": 0.4, "Molière": 5.1}, "nuclear_stopping": {"Cl on Ca": {"energy_in_the_laboratory_eV": 5654, "eV_Å²": {"r²SCAN": 1100.0, "ZBL": 1040.0}}, "Ca on Cl": {"energy_in_the_laboratory_eV": 6392, "eV_Å²": {"r²SCAN": 1240.0, "ZBL": 1170.0}}}}]}, "electronic_states": {"about": "In r²SCAN. The screening is the energy as a share of the bare nuclei's repulsion. The spin is the excess of electrons with one spin over those with the other, or 2S. Where S² is well over S(S + 1), the determinant mixes several spin states, and its spin needn't be the true ground state's. Other methods' spins are given where their lowest configuration's differs. A dipole is positive if the second atom's end is. The next configuration's energy is over the lowest's, and is given only where one that was run lies within 1 eV. It has to differ in its numbers of σ, π, δ or φ electrons, or of doubly filled orbitals.", "values": [{"distance_Å": 0.15, "screening": 0.36, "electrons": "18 σ, 15 π, 4 δ", "spin": 1, "S²": 1.05, "highest_filled_level_eV": -6.17, "dipole_D": -0.48, "next_configuration_eV": 0.27, "starts_tried": 14}, {"distance_Å": 0.2, "screening": 0.275, "electrons": "17 σ, 16 π, 4 δ", "spin": 5, "S²": 8.75, "highest_filled_level_eV": -4.96, "dipole_D": -1.66, "next_configuration_eV": 0.5, "starts_tried": 17}, {"distance_Å": 0.25, "screening": 0.22, "electrons": "17 σ, 16 π, 4 δ", "spin": 1, "S²": 0.97, "highest_filled_level_eV": -4.02, "dipole_D": 0.28, "spin_in_other_methods": {"Hartree–Fock": 3}, "next_configuration_eV": 0.82, "starts_tried": 15}, {"distance_Å": 0.3, "screening": 0.18, "electrons": "19 σ, 14 π, 4 δ", "spin": 3, "S²": 3.75, "highest_filled_level_eV": -3.27, "dipole_D": 0.17, "starts_tried": 19}, {"distance_Å": 0.35, "screening": 0.144, "electrons": "19 σ, 14 π, 4 δ", "spin": 3, "S²": 3.75, "highest_filled_level_eV": -2.9, "dipole_D": -0.92, "next_configuration_eV": 0.61, "starts_tried": 15}, {"distance_Å": 0.4, "screening": 0.117, "electrons": "18 σ, 15 π, 4 δ", "spin": 1, "S²": 0.77, "highest_filled_level_eV": -1.43, "dipole_D": 5.19, "spin_in_other_methods": {"Hartree–Fock": 3}, "next_configuration_eV": 0.12, "starts_tried": 12}, {"distance_Å": 0.45, "screening": 0.0964, "electrons": "18 σ, 15 π, 4 δ", "spin": 1, "S²": 0.76, "highest_filled_level_eV": -1.7, "dipole_D": 5.09, "spin_in_other_methods": {"Hartree–Fock": 3}, "next_configuration_eV": 0.67, "starts_tried": 12}, {"distance_Å": 0.5, "screening": 0.0809, "electrons": "18 σ, 15 π, 4 δ", "spin": 1, "S²": 1.06, "highest_filled_level_eV": -2.15, "dipole_D": 4.0, "spin_in_other_methods": {"Hartree–Fock": 3}, "next_configuration_eV": 0.29, "starts_tried": 15}, {"distance_Å": 0.6, "screening": 0.0593, "electrons": "18 σ, 15 π, 4 δ", "spin": 3, "S²": 3.76, "highest_filled_level_eV": -4.09, "dipole_D": 1.94, "starts_tried": 20}, {"distance_Å": 0.7, "screening": 0.0452, "electrons": "18 σ, 16 π, 3 δ", "spin": 1, "S²": 2.05, "highest_filled_level_eV": -5.27, "dipole_D": 1.18, "spin_in_other_methods": {"Hartree–Fock": 5}, "next_configuration_eV": 0.09, "starts_tried": 33}, {"distance_Å": 0.8, "screening": 0.0335, "electrons": "18 σ, 17 π, 2 δ", "spin": 3, "S²": 3.75, "highest_filled_level_eV": -3.62, "dipole_D": 0.97, "spin_in_other_methods": {"MP2": 1}, "next_configuration_eV": 0.36, "starts_tried": 24}, {"distance_Å": 0.9, "screening": 0.0239, "electrons": "19 σ, 16 π, 2 δ", "spin": 3, "S²": 3.75, "highest_filled_level_eV": -3.18, "dipole_D": 0.98, "next_configuration_eV": 0.36, "starts_tried": 23}, {"distance_Å": 1.0, "screening": 0.0171, "electrons": "19 σ, 17 π, 1 δ", "spin": 3, "S²": 3.75, "highest_filled_level_eV": -2.92, "dipole_D": 1.0, "spin_in_other_methods": {"LDA": 1, "PBE0": 1, "ωB97M-V": 1, "MP2": 1, "CCSD(T)": 1}, "next_configuration_eV": 0.13, "starts_tried": 27}, {"distance_Å": 1.1, "screening": 0.0125, "electrons": "20 σ, 16 π, 1 δ", "spin": 1, "S²": 0.76, "highest_filled_level_eV": -2.35, "dipole_D": 0.88, "spin_in_other_methods": {"Hartree–Fock": 3}, "next_configuration_eV": 0.17, "starts_tried": 20}, {"distance_Å": 1.2, "screening": 0.00943, "electrons": "21 σ, 16 π", "spin": 1, "S²": 0.76, "highest_filled_level_eV": -3.0, "dipole_D": -0.9, "next_configuration_eV": 0.36, "starts_tried": 15}, {"distance_Å": 1.3, "screening": 0.00709, "electrons": "21 σ, 16 π", "spin": 1, "S²": 0.77, "highest_filled_level_eV": -2.75, "dipole_D": -0.16, "next_configuration_eV": 0.89, "starts_tried": 14}, {"distance_Å": 1.4, "screening": 0.00498, "electrons": "21 σ, 16 π", "spin": 1, "S²": 0.75, "highest_filled_level_eV": -3.1, "dipole_D": 1.08, "starts_tried": 13}, {"distance_Å": 1.5, "screening": 0.00328, "electrons": "21 σ, 16 π", "spin": 1, "S²": 0.75, "highest_filled_level_eV": -3.0, "dipole_D": 1.45, "starts_tried": 8}, {"distance_Å": 1.6, "screening": 0.0019, "electrons": "21 σ, 16 π", "spin": 1, "S²": 0.75, "highest_filled_level_eV": -3.03, "dipole_D": 1.53, "starts_tried": 8}, {"distance_Å": 1.8, "screening": -9.72e-05, "electrons": "21 σ, 16 π", "spin": 1, "S²": 0.75, "highest_filled_level_eV": -3.19, "dipole_D": 1.63, "starts_tried": 8}, {"distance_Å": 2.0, "screening": -0.00131, "electrons": "21 σ, 16 π", "spin": 1, "S²": 0.75, "highest_filled_level_eV": -3.41, "dipole_D": 2.08, "starts_tried": 8}]}, "convergence_with_the_basis": [{"distance_Å": 0.3, "r²SCAN_eV": {"double_zeta": 2963.3, "triple_zeta": 2938.2, "quadruple_zeta": 2936.4}, "triple_over_quadruple_in_%": 0.1}, {"distance_Å": 0.7, "r²SCAN_eV": {"double_zeta": 323.0, "triple_zeta": 316.0, "quadruple_zeta": 315.6}, "triple_over_quadruple_in_%": 0.1}, {"distance_Å": 1.3, "r²SCAN_eV": {"double_zeta": 27.52, "triple_zeta": 26.69, "quadruple_zeta": 26.61}, "triple_over_quadruple_in_%": 0.3}, {"distance_Å": 1.6, "r²SCAN_eV": {"double_zeta": 6.135, "triple_zeta": 5.819, "quadruple_zeta": 5.789}, "triple_over_quadruple_in_%": 0.5}], "against_VASP": {"about": "How close VASP's PAW files can come. These are other runs than those above: r²SCAN without spin and with Fermi smearing of 0.3 eV, for the pair and its atoms, so that both codes treat spin and occupations alike. The values are free energies. VASP had its PBE-made files, a cubic box of 11 Å and the stated cutoff. Its error is against PySCF with all electrons, and includes those of its frozen cores, its overlapping spheres, its cutoff and its box, and that of PySCF's basis. The box's reached 3.5% in tests with Cs, at 3 eV. VASP's error is given as a percentage only where the all-electron repulsion is over 3 eV. A null is a run that didn't converge or finish, as VASP's may not where its spheres overlap far.", "values": [{"distance_Å": 0.8, "all_electrons_eV": 205.4, "VASP_eV": {"Cl and Ca_pv at 400 eV": 120.2, "Cl and Ca_sv at 400 eV": 151.4, "Cl_h and Ca_sv_GW at 900 eV": 180.5}, "error_in_%": {"Cl and Ca_pv at 400 eV": -41.5, "Cl and Ca_sv at 400 eV": -26.3, "Cl_h and Ca_sv_GW at 900 eV": -12.1}}, {"distance_Å": 0.9, "all_electrons_eV": 130.8, "VASP_eV": {"Cl and Ca_pv at 400 eV": 82.17, "Cl and Ca_sv at 400 eV": 101.9, "Cl_h and Ca_sv_GW at 900 eV": 118.5}, "error_in_%": {"Cl and Ca_pv at 400 eV": -37.2, "Cl and Ca_sv at 400 eV": -22.1, "Cl_h and Ca_sv_GW at 900 eV": -9.4}}, {"distance_Å": 1.0, "all_electrons_eV": 83.85, "VASP_eV": {"Cl and Ca_pv at 400 eV": 58.69, "Cl and Ca_sv at 400 eV": 70.94, "Cl_h and Ca_sv_GW at 900 eV": 78.8}, "error_in_%": {"Cl and Ca_pv at 400 eV": -30.0, "Cl and Ca_sv at 400 eV": -15.4, "Cl_h and Ca_sv_GW at 900 eV": -6.0}}, {"distance_Å": 1.1, "all_electrons_eV": 55.6, "VASP_eV": {"Cl and Ca_pv at 400 eV": 43.82, "Cl and Ca_sv at 400 eV": 50.66, "Cl_h and Ca_sv_GW at 900 eV": 53.73}, "error_in_%": {"Cl and Ca_pv at 400 eV": -21.2, "Cl and Ca_sv at 400 eV": -8.9, "Cl_h and Ca_sv_GW at 900 eV": -3.4}}, {"distance_Å": 1.2, "all_electrons_eV": 38.56, "VASP_eV": {"Cl and Ca_pv at 400 eV": 33.84, "Cl and Ca_sv at 400 eV": 36.73, "Cl_h and Ca_sv_GW at 900 eV": 37.82}, "error_in_%": {"Cl and Ca_pv at 400 eV": -12.2, "Cl and Ca_sv at 400 eV": -4.7, "Cl_h and Ca_sv_GW at 900 eV": -1.9}}, {"distance_Å": 1.3, "all_electrons_eV": 26.66, "VASP_eV": {"Cl and Ca_pv at 400 eV": 26.03, "Cl and Ca_sv at 400 eV": 26.26, "Cl_h and Ca_sv_GW at 900 eV": 26.44}, "error_in_%": {"Cl and Ca_pv at 400 eV": -2.4, "Cl and Ca_sv at 400 eV": -1.5, "Cl_h and Ca_sv_GW at 900 eV": -0.8}}, {"distance_Å": 1.4, "all_electrons_eV": 17.58, "VASP_eV": {"Cl and Ca_pv at 400 eV": 18.58, "Cl and Ca_sv at 400 eV": 17.75, "Cl_h and Ca_sv_GW at 900 eV": 17.52}, "error_in_%": {"Cl and Ca_pv at 400 eV": 5.7, "Cl and Ca_sv at 400 eV": 1.0, "Cl_h and Ca_sv_GW at 900 eV": -0.3}}, {"distance_Å": 1.5, "all_electrons_eV": 10.86, "VASP_eV": {"Cl and Ca_pv at 400 eV": 11.91, "Cl and Ca_sv at 400 eV": 11.12, "Cl_h and Ca_sv_GW at 900 eV": 10.8}, "error_in_%": {"Cl and Ca_pv at 400 eV": 9.6, "Cl and Ca_sv at 400 eV": 2.3, "Cl_h and Ca_sv_GW at 900 eV": -0.6}}, {"distance_Å": 1.6, "all_electrons_eV": 5.959, "VASP_eV": {"Cl and Ca_pv at 400 eV": 6.678, "Cl and Ca_sv at 400 eV": 6.161, "Cl_h and Ca_sv_GW at 900 eV": 5.884}, "error_in_%": {"Cl and Ca_pv at 400 eV": 12.1, "Cl and Ca_sv at 400 eV": 3.4, "Cl_h and Ca_sv_GW at 900 eV": -1.3}}, {"distance_Å": 1.8, "all_electrons_eV": -0.117, "VASP_eV": {"Cl and Ca_pv at 400 eV": 0.195, "Cl and Ca_sv at 400 eV": -0.004, "Cl_h and Ca_sv_GW at 900 eV": -0.183}}, {"distance_Å": 2.0, "all_electrons_eV": -3.039, "VASP_eV": {"Cl and Ca_pv at 400 eV": -2.85, "Cl and Ca_sv at 400 eV": -2.973, "Cl_h and Ca_sv_GW at 900 eV": -3.083}}]}, "notes_on_the_results": {"doubts": ["At 0.5 Å a coupled-cluster amplitude is over 0.25, so one determinant describes the pair poorly, and MP2 and CCSD(T) are less sure there."]}, "run_times": ["a free atom's levels in PySCF, in r²SCAN and then Hartree–Fock, to choose its frozen core, 2 runs (1 atoms): 2 to 3 s each on 16 vCPUs (AMD EPYC).", "all-electron runs of a free atom in PySCF: a search of its configurations in r²SCAN, and then LDA, PBE0, ωB97M-V, Hartree–Fock, MP2 and CCSD(T), 2 runs (1 atoms): 9 to 32 s each on 16 vCPUs (AMD EPYC, Intel Xeon).", "all-electron runs of the pair at each distance in PySCF: a search of its configurations in r²SCAN, and then LDA, PBE0, ωB97M-V, Hartree–Fock, MP2 and CCSD(T) (2 atoms): 1,854 s on 16 vCPUs (AMD EPYC).", "a search of the pair's configurations, in all-electron Hartree–Fock in PySCF (2 atoms): 164 s on 16 vCPUs (AMD EPYC).", "all-electron r²SCAN single points without spin in PySCF, of the pair and its atoms (2 atoms): 43 s on 16 vCPUs (AMD EPYC)."]}